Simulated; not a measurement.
{"formula": "K2PbBe2F8", "space_group": "R-3m", "property": "spin–orbit splittings at the band edges", "method": {"name": "r²SCAN with spin–orbit coupling", "program": "dft", "known_error": "In our tests on 11 semiconductors with no atom heavier than tellurium, r²SCAN's split-off energies were typically 5% under the measured ones (in Carrier and Wei, arXiv:cond-mat/0403409), while its gaps are usually too narrow, and its spin splittings have had only one test against measurement (Sakano et al., arXiv:1205.3005)."}, "notes": ["The bands, and so the gap, were made self-consistent with spin–orbit coupling, with no atom moved.", "The crystal has an inversion, which with time reversal keeps every level twofold, so no band's spins are split.", "Coordinates of k are in the reciprocal axes of the conventional cell.", "The remaining notes are on the crystal's structure and ground state.", "Without spin–orbit coupling, the gap in r²SCAN of a halide of Tl or Pb is typically about 10% too narrow.", "With spin–orbit coupling a gap in r²SCAN is usually too narrow, so it needn't be nearer the real one than the gap without."], "values": {"r²SCAN_gap_without_the_coupling_eV": 6.14, "r²SCAN_gap_with_the_coupling_eV": 5.45, "valence_top_at": "near k = (0.31, 0.39, 0.5)", "conduction_bottom_at": "zone-boundary point k = (0.5, 0, 0.5)", "valence_spin_splitting_meV": 0, "valence_spin_splitting_coefficient_α_eV_Å": 0, "conduction_spin_splitting_meV": 0, "conduction_spin_splitting_coefficient_α_eV_Å": 0}, "structure": {"cell": {"a": 5.401, "c": 20.465}, "sites": [["K", "6c", 0, 0, 0.2025], ["Pb", "3a", 0, 0, 0], ["Be", "6c", 0, 0, 0.403], ["F", "6c", 0, 0, 0.3279], ["F", "18h", 0.1566, 0.8434, 0.5717]], "relaxed_in": "r²SCAN", "starting_structure": "a measured one from the Crystallography Open Database"}, "ground_state": {"method": "r²SCAN", "program": "dft", "energy_above_hull_meV_per_atom": 0, "magnetic_order": "none"}, "notes_on_the_results": {"notes": ["Without the coupling, the conduction edge at the zone-boundary point k = (0.5, 0, 0.5) has three levels within 2.30 eV. With it, the second pair of levels there lies 1.81 eV higher than the first, and the third 3.18 eV higher. The closest fit to one threefold level has a split-off energy of 1.89 eV. That doesn't count as a value, since levels so far apart may be unrelated, and fit by chance.", "Without the coupling, the valence edge isn't a threefold level that lies clear of the other bands, so it gets no split-off energy."]}, "run_times": {"this_property": ["r²SCAN+SOC single point with band energies (13 atoms, 108 k-points, with a search for the band edges over many further k-points): 6 s on 16 vCPUs (AMD EPYC)."]}}